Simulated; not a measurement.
{"formula": "SrCdGeS4", "space_group": "Ama2", "property": "band gap under pressure", "method": {"name": "r²SCAN+rVV10, from cells of slightly less and more volume with the shape and atoms relaxed, at 0 K", "program": "dft", "known_error": "In our tests of r²SCAN on nine mostly stiff crystals without moments, the gap's dE/d ln V was on average 1.0 eV from the measured one and its dE/dP 7 meV per GPa, though a soft crystal's error per GPa can be many times that."}, "notes": ["The remaining notes are on the crystal's structure and ground state.", "The gap in r²SCAN+rVV10 is typically 20 to 30% too narrow, by our tests."], "values": {"gap_slope_with_pressure_meV_per_GPa": -33.7, "gap_slope_with_log_volume_eV": 1.36, "least_direct_gap_slope_with_log_volume_eV": 1.36, "hydrostatic_bulk_modulus_GPa": 40.4}, "structure": {"cell": {"a": 10.325, "b": 10.21, "c": 6.448}, "sites": [["Sr", "4a", 0, 0, 0], ["Cd", "4b", 0.25, 0.1689, 0.4446], ["Ge", "4b", 0.25, 0.2831, 0.9886], ["S", "4b", 0.25, 0.0956, 0.8079], ["S", "4b", 0.25, 0.4381, 0.7539], ["S", "8c", 0.0788, 0.272, 0.1982]], "relaxed_in": "r²SCAN+rVV10", "starting_structure": "a calculated one, made by putting other elements into a structure from the Materials Project or the Crystallography Open Database and relaxing it with the learned potential PET-OMat"}, "ground_state": {"method": "r²SCAN+rVV10", "program": "dft", "energy_above_hull_meV_per_atom": 0, "band_gap_eV": 2.64, "magnetic_order": "none"}, "notes_on_the_results": {"notes": ["With 2% less and more volume (steps of 0.02 in ln V), and the shape and atoms relaxed, the pressure changes by +0.85 and −0.77 GPa, which is a bulk modulus of 40.4 GPa. Each 1% of volume changes a by 0.44%, b by 0.39% and c by 0.17%.", "The r²SCAN+rVV10 gap changes by −28 meV when squeezed and by +27 meV when stretched, so dE/d ln V is 1.36 eV and dE/dP is −33.7 meV per GPa.", "The gap stays direct, so the least direct gap has nearly the same slope."]}, "run_times": {"this_property": ["r²SCAN+rVV10 relaxation in a fixed cell, 6 runs (14 atoms, 108 k-points): from 13 s (2 steps) to 32 s (5 steps) on 16 vCPUs (Intel Xeon), summing to 2.3 min.", "r²SCAN+rVV10 single point with band energies (14 atoms, 32 k-points, bands at 52 k-points): 19 s on 16 vCPUs (Intel Xeon).", "r²SCAN+rVV10 single point with band energies, 2 runs (14 atoms, 32 k-points, bands at 23 k-points): 34 s each on 4 vCPUs (Intel Xeon).", "Together these used 47 vCPU-minutes."]}}